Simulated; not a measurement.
{"formula": "CsTmZnSe3", "space_group": "Cmcm", "property": "point defect", "of": {"defect": "Tm on Cs's site"}, "method": {"name": "HSE06 supercell at one k-point, with the atoms held where r²SCAN+rVV10 left them after a search in PBEsol, and corrected for its size, with the 4f electrons of Tm held in the core, as many as Tm³⁺ has", "program": "VASP 6.6.1, with our DFT code for the band gap and the permittivities, and pydefect 0.10.1 for the correction", "known_error": "This sort of defect wasn't checked systematically, but donors' levels deeper than 0.1 eV were 0.3 eV from measured ones on average, and anion vacancies' 0.5 eV; any level at which the 4f shell of Tm gains or loses an electron is missing, and so is any charge that needs one."}, "notes": ["Charges from +2 to −2 were calculated, in a supercell of 48 atoms whose images lie 10.0 Å apart. There, at one mean-value k-point, away from Γ, VASP relaxed 22 defect structures with PBEsol, and then, with r²SCAN+rVV10, the best at each charge that the defect held. A relaxation stops, often at its first step in the second functional, once it is predicted to gain under 4 meV more in the first or 8 meV in the second, and that gain is counted. One that runs out of steps may have up to 50 meV left. The size correction (after Kumagai and Oba) uses a static permittivity of 6.7 to 12.2 by axis.", "The remaining notes are on the crystal's structure and ground state.", "Tm is calculated as trivalent, with its 4f electrons held in the core, so their moment and levels are left out. Its PAW file is pslibrary's, regenerated with an added f projector that was set by agreement with VASP.", "Tm's empty 4f level may really lie below the conduction band, and narrow the gap.", "The gap in r²SCAN+rVV10 is usually too narrow, unless a real 4f level lies inside it."], "caution": "Some of these results are doubtful; see the notes after them.", "values": {"host_band_gap_eV": 3.07, "stable_charges": [2, 1, -1, -2], "transition_levels": [{"charges": "+2/+1", "above_valence_band_eV": 2.3, "below_conduction_band_eV": 0.77}, {"charges": "+1/-1", "above_valence_band_eV": 2.38, "below_conduction_band_eV": 0.69}, {"charges": "-1/-2", "above_valence_band_eV": 2.83, "below_conduction_band_eV": 0.24}]}, "structure": {"cell": {"a": 4.08, "b": 15.806, "c": 10.761}, "sites": [["Cs", "4c", 0, 0.2583, 0.25], ["Tm", "4a", 0, 0, 0], ["Zn", "4c", 0, 0.5407, 0.25], ["Se", "4c", 0, 0.946, 0.25], ["Se", "8f", 0, 0.3822, 0.5556]], "relaxed_in": "r²SCAN+rVV10", "starting_structure": "a measured one from the Crystallography Open Database"}, "ground_state": {"method": "r²SCAN+rVV10", "program": "our DFT code", "energy_above_hull_meV_per_atom": 0, "magnetic_order_without_4f_moments": "none"}, "notes_on_the_results": {"notes": ["VASP then ran HSE06 on five of the defect's structures and on the perfect cell, with the atoms held. Those are the states that were stable in r²SCAN or might become so, and the hybrid hasn't tested any other charge. The valence-band top is the perfect cell's highest level, moved by r²SCAN's step from its k-point to the true top, and the gap of 3.1 eV is HSE06's by our DFT code. The 4f electrons of Tm are held in the core, so any band edge, level or trapping that they would bring is left out.", "As the Fermi level rises through the gap, the defect's charge goes from +2 to +1, then −1, then −2. (+2/+1) lies 2.30 eV above the valence-band top and 0.77 eV below the conduction-band bottom. (+1/−1) lies 2.38 eV above the valence-band top and 0.69 eV below the conduction-band bottom. It takes more than one electron at once (negative U), and there the charge 0 lies 0.18 eV higher. (−1/−2) lies 2.83 eV above the valence-band top and 0.24 eV below the conduction-band bottom.", "Counting from the valence-band top, the study from r²SCAN+rVV10's energies, in the same gap, has (+2/−1) at 2.19 eV; (−1/−2) at 2.71 eV.", "At a charge of +2, it has 5 Se at 2.78 to 2.90 Å and 2 Zn at 2.93 to 2.97 Å, where Cs had 8 Se at 3.60 to 3.83 Å, 2 Zn at 4.00 Å and 2 Cs at 4.08 Å (of which 2 Cs are now 4.42 to 4.54 Å away and 4 Se are now 5.02 to 5.22 Å away), and lies 1.9 Å off the site. At a charge of +1, with one unpaired electron and 42% of the atoms' spin on one Tm, it has 5 Se at 2.81 to 2.84 Å and 2 Zn at 2.87 to 2.92 Å, where Cs had 8 Se at 3.60 to 3.83 Å, 2 Zn at 4.00 Å and 2 Cs at 4.08 Å (of which 2 Cs are now 4.44 to 4.55 Å away and 4 Se are now 5.13 to 5.34 Å away), and lies 2.0 Å off the site. At a charge of −1, with one unpaired electron and 63% of the atoms' spin on two Tm and one Zn, it has 5 Se at 2.74 to 2.91 Å and 2 Zn at 3.17 to 3.53 Å, where Cs had 8 Se at 3.60 to 3.83 Å, 2 Zn at 4.00 Å and 2 Cs at 4.08 Å (of which 2 Cs are now 4.30 to 4.37 Å away and 3 Se are now 4.46 to 4.73 Å away), and lies 1.2 Å off the site, and one Se atom has moved 1.8 Å towards the defect's site. At a charge of −2, it has 5 Se at 2.67 to 2.90 Å and 2 Zn at 3.16 to 3.58 Å, where Cs had 8 Se at 3.60 to 3.83 Å, 2 Zn at 4.00 Å and 2 Cs at 4.08 Å (of which 2 Cs are now 4.30 to 4.33 Å away and 3 Se are now 4.52 to 4.79 Å away), and lies 1.2 Å off the site, and one Se atom has moved 1.9 Å towards the defect's site.", "That near the conduction-band bottom, and at so high a charge, (−1/−2) may not lie in the gap at all, given the error of the correction for the cell's size.", "At a charge of +1 it has moved so far that it is really an interstitial beside a vacancy. Only the nearest neighbours are listed, so longer bonds may be left out.", "HSE06 often makes so wide a gap too narrow, by a few tenths of an eV or, in the widest, by over 2 eV, so levels may lie further from one edge or both than is given, and one just inside the true gap may be missed."]}, "run_times": {"this_property": ["Our DFT code, r²SCAN single point, 2 runs (12 atoms): 14 s (48 k-points) and 20 s (120 k-points) on 4 vCPUs (Intel Xeon).", "Our DFT code, r²SCAN single point with band energies (12 atoms, 48 k-points, bands at 52 k-points): 13 s on 16 vCPUs (Intel Xeon).", "Our DFT code, r²SCAN single point with band energies, 2 runs (12 atoms): 13 s (48 k-points, bands at 8 k-points) and 27 s (81 k-points, bands at 4 k-points) on 4 vCPUs (Intel Xeon).", "Our DFT code, HSE06 single point with band energies (12 atoms, 48 k-points, bands at 1 k-point): 2.8 min on 16 vCPUs (Intel Xeon).", "Our DFT code, r²SCAN DFPT Γ-point phonons, permittivity and Born charges with their ground state (12 atoms, 81 k-points, 768-point k-mesh for the field's response in a reduced basis): 26 min on 16 vCPUs (Intel Xeon).", "pydefect, finite-size charge corrections, 24 runs: 2 to 3 s each on 4 vCPUs, summing to 64 s.", "Its runs, timed or not, include those on the perfect crystal, and the semilocal search for the defect's structures."]}}